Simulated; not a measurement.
{"formula": "Y3Ru", "space_group": "Pnma", "property": "surface energy and work function", "of": {"face": "(1 0 0)", "termination": "2 Y, with Ru at 0.45 Å beneath it as cut"}, "method": {"name": "r²SCAN on a slab", "program": "dft", "known_error": "In our r²SCAN tests, work functions were 0.2 eV too low on average and up to 0.7 (37 faces of 16 crystals), and five elements' mean surface energies within 21% of measurement; compounds' are untested."}, "notes": ["The surface stress is rough: in our test on one face of a metal, it went from 0.8 to 1.9 N/m with the mesh and the thickness.", "The cut breaks 13.6 Y–Y (3.56 to 3.58 Å) and 10.2 Y–Ru (2.70 to 2.97 Å) bonds per nm², for the two new faces together.", "The slab is bare and stoichiometric. A learned potential (PET-OMat) chose its cut and starting positions, from which r²SCAN relaxed it. A reconstruction may have been missed, and no other thickness was tried."], "caution": "Some of these results are doubtful; see the notes after them.", "structure": {"cell": {"a": 7.318, "b": 9.211, "c": 6.375}, "sites": [["Y", "4c", 0.0459, 0.25, 0.1329], ["Y", "8d", 0.1748, 0.0657, 0.6707], ["Ru", "4c", 0.386, 0.25, 0.9667]], "relaxed_in": "r²SCAN", "starting_structure": "a calculated one from the Materials Project", "slab": {"atoms": 64, "thickness_A": 14.6, "surface_cell": {"a": 9.21, "b": 12.75, "gamma": 90.0}}}, "values": {"surface_energy_J_per_m2": 1.18, "work_function_eV": 2.89, "tensile_surface_stress_averaged_over_directions_N_per_m": 1.2, "outer_atoms_move_out_from_slab_middle_A": {"Y": {"least": -0.24, "greatest": -0.1}}}, "ground_state": {"method": "r²SCAN", "program": "dft", "energy_above_hull_meV_per_atom": 0, "magnetic_order": "none"}, "notes_on_the_results": {"notes": ["Relaxing forms new Y–Ru bonds of 2.89 Å in place of severed ones, and doubles the face's cell.", "It moves Ru atoms by up to 1.8 Å, so the values are of a face that has rearranged, and may no longer end as it was cut."]}, "run_times": {"this_property": ["The learned potential PET-OMat, first guess at the structure, which DFT may not use (16 atoms): 7 s on 4 vCPUs (AMD EPYC).", "The learned potential PET-OMat, screening and relaxations of candidate slabs, 3 runs (at most 112 atoms): from 71 s (1 face) to 4.9 min (14 faces) on 16 vCPUs (AMD EPYC), summing to 8.0 min.", "r²SCAN relaxation in a fixed cell, 4 runs (cell with vacuum): from 39 s (32 atoms, 20 k-points, 5 steps) to 6.5 min (64 atoms, 12 k-points, 11 steps) on 16 vCPUs (AMD EPYC), summing to 8.7 min.", "r²SCAN single point, 7 runs: from 26 s (16 atoms, 528 k-points) to 2.9 min (64 atoms, 30 k-points, cell with vacuum) on 16 vCPUs (AMD EPYC), summing to 7.2 min.", "Together these used 6.4 vCPU-hours.", "These runs were for 4 cuts of its faces together."]}}